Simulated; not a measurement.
{"formula": "CaGa2As2", "space_group": "R-3m", "property": "point defect", "of": {"defect": "Ga vacancy"}, "method": {"name": "HSE06 supercell at one k-point, with the atoms held where r²SCAN left them after a search in PBEsol, and corrected for its size", "program": "VASP 6.6.1, with our DFT code for the band gap and the permittivities, and pydefect 0.10.1 for the correction", "known_error": "This sort of defect wasn't checked systematically, but donors' levels deeper than 0.1 eV were 0.3 eV from measured ones on average, and anion vacancies' 0.5 eV."}, "notes": ["Charges from +3 to −3 were calculated, in a supercell of 50 atoms whose images lie 10.3 Å apart. There, at one mean-value k-point, away from Γ, VASP relaxed 18 defect structures with PBEsol, and then, with r²SCAN, the best at each charge that the defect held. A relaxation stops, often at its first step in the second functional, once it is predicted to gain under 4 meV more in the first or 8 meV in the second, and that gain is counted. One that runs out of steps may have up to 50 meV left. The size correction (after Kumagai and Oba) uses a static permittivity of 16.5 to 19.5 by axis, from our DFT code's perturbation theory with r²SCAN. That functional gives this crystal a direct gap of only 0.23 eV, so the permittivity is a rough one, from a coarse k-mesh that avoids the points of high symmetry.", "A shallow level's depth isn't the hybrid's own, since the model takes its mass and permittivity from the study in r²SCAN."], "caution": "Some of these results are doubtful; see the notes after them.", "structure": {"cell": {"a": 3.987, "c": 24.966}, "sites": [["Ca", "3a", 0, 0, 0], ["Ga", "6c", 0, 0, 0.4513], ["As", "6c", 0, 0, 0.2564]], "relaxed_in": "r²SCAN", "starting_structure": "a calculated one from the Materials Project"}, "values": {"host_band_gap_eV": 0.4, "stable_charges": [0, -1, -2, -3], "further_charges_may_be_stable": true, "transition_levels": [{"charges": "0/-1", "above_valence_band_eV": 0.0, "below_conduction_band_eV": 0.4, "kind": "shallow acceptor"}, {"charges": "-1/-2", "above_valence_band_eV": 0.02, "below_conduction_band_eV": 0.37, "kind": "shallow acceptor"}, {"charges": "-2/-3", "above_valence_band_eV": 0.05, "below_conduction_band_eV": 0.34, "kind": "shallow acceptor"}]}, "ground_state": {"method": "r²SCAN", "program": "our DFT code", "energy_above_hull_meV_per_atom": 0, "magnetic_order": "none"}, "notes_on_the_results": {"notes": ["VASP then ran HSE06 on three of the defect's structures and on the perfect cell, with the atoms held. Those are the states that were stable in r²SCAN or might become so, and the hybrid hasn't tested any other charge. The valence-band top is the perfect cell's highest level, moved by r²SCAN's step from its k-point to the true top, and the gap of 0.4 eV is HSE06's by our DFT code.", "As the Fermi level rises through the gap, the defect's charge goes from 0 to −1, then −2, then −3. (0/−1) is shallow: no deeper state of its hole was found, and a hydrogen-like model with a calculated band mass of 0.13 free-electron masses binds it by under 0.01 eV. (−1/−2) is shallow: no deeper state of its hole was found, and a hydrogen-like model with a calculated band mass of 0.13 free-electron masses binds it by roughly 0.024 eV. (−2/−3) is shallow: no deeper state of its hole was found, and a hydrogen-like model with a calculated band mass of 0.13 free-electron masses binds it by roughly 0.053 eV. No positive state was found to be stable in the gap.", "Counting from the valence-band top, the study from r²SCAN's energies, in the same gap, has (0/−1) shallow, under 0.01 eV from the valence-band top by a hydrogen-like model; (−1/−2) shallow, about 0.024 eV from the valence-band top by a hydrogen-like model; (−2/−3) shallow, about 0.053 eV from the valence-band top by a hydrogen-like model.", "At a charge of −3, its nearest Ga (at first 2.43 Å away) moves about 0.9 Å inwards, and its 3 nearest As (at first 2.52 Å away) move by under 0.05 Å on average.", "With so narrow a gap in r²SCAN the bands are far from parabolic, so the band mass is rough, and so is a shallow level's depth.", "The study in r²SCAN has these doubts, which the hybrid hasn't tested. Two or more of the vacancy's holes can bond the anions around it in many ways, and the search began from few of those. In our tests on cations' vacancies a wider one lowered some states by over 1 eV, and changed the stable charges of 25 of 38, mostly by adding a positive one low in the gap. So at the charges that hold that many holes the energy may be too high, and a stable charge or a level may be missing or wrong.", "Another form of this crystal is 2 meV per atom lower, so this one may be unstable to a distortion that this supercell can't hold.", "The remaining notes are on the crystal's structure and ground state.", "In r²SCAN, a gap as narrow as this crystal's is often half the real one, or less."]}, "run_times": {"this_property": ["Our DFT code, r²SCAN single point (5 atoms, 100 k-points): 5 s on 4 vCPUs (Intel Xeon 6975P-C).", "Our DFT code, HSE06 single point with band energies, 2 runs (5 atoms, 196 k-points, bands at 3 k-points): 32 to 47 s each on 16 vCPUs (AMD EPYC).", "Our DFT code, r²SCAN single point with band energies (5 atoms, 200 k-points, bands at 4 k-points): 8 s on 4 vCPUs (AMD EPYC 9R45).", "Our DFT code, r²SCAN DFPT permittivity and Born charges with their ground state (5 atoms, 100 k-points): 3.2 min on 4 vCPUs (Intel Xeon 6975P-C).", "Our DFT code, r²SCAN DFPT Γ-point phonons with their ground state (5 atoms, 100 k-points): 12 min on 4 vCPUs (AMD EPYC 7R32).", "pydefect, finite-size charge corrections, 22 runs: 2 to 3 s each on 4 vCPUs, summing to 51 s.", "Its runs, timed or not, include those on the perfect crystal, and the semilocal search for the defect's structures."]}}